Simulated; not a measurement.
{"formula": "K3LuV2O8", "space_group": "P-3m1", "property": "Seebeck coefficient against doping and temperature", "of": {"carriers": "holes"}, "method": {"name": "Boltzmann equation at a constant relaxation time, on HSE06's bands with spin–orbit coupling", "program": "The DFT code and BoltzTraP2 26.3.1", "known_error": "In our only tests with gaps over 1 eV in r²SCAN, on three oxides and TiCoSb, whose gaps reach 2.2 eV, it fell short of all 14 measured coefficients, typically by a third. Our tests had bands that were fitted to HSE06's levels at fewer k-points."}, "notes": ["Each mass is that of one parabolic band with as many holes and the same conductivity or Seebeck coefficient.", "The values without an axis are for grains of all orientations side by side.", "While one sign of carrier conducts, the coefficient depends on how the relaxation time changes with energy, and not on its length. The second set of values has scattering in proportion to the density of states, which in doped crystals missed measurements by more, nearly always falling short, and sometimes had the wrong sign.", "Doping only moves the Fermi level in the static crystal's bands, which is crude at 10²¹ per cm³. Phonon drag and polarons are left out, and whether the crystal can be so doped or so heated isn't calculated.", "The remaining notes are on the crystal's structure and ground state.", "In a chromate or an alkali metal's vanadate, the gap in r²SCAN can be too wide, as four were by 15 to 23% in our tests."], "caution": "Some of these results are doubtful; see the notes after them.", "values": {"net_doping_per_cm3": [1e+18, 1e+19, 1e+20, 1e+21], "seebeck_coefficient_microvolt_per_K": {"300 K": [764, 566, 368, 174], "600 K": [823, 624, 426, 228], "900 K": [855, 657, 459, 260]}, "seebeck_coefficient_with_scattering_by_density_of_states_microvolt_per_K": {"300 K": [720, 522, 325, 140], "600 K": [796, 598, 399, 204], "900 K": [840, 641, 443, 246]}, "seebeck_coefficient_by_axis_microvolt_per_K": {"a": {"300 K": [767, 569, 371, 178], "600 K": [828, 629, 431, 233], "900 K": [861, 662, 464, 266]}, "c": {"300 K": [758, 559, 362, 167], "600 K": [811, 613, 414, 215], "900 K": [841, 643, 444, 246]}}, "conductivity_over_relaxation_time_1e18_per_ohm_m_s": {"300 K": [0.0086, 0.086, 0.85, 8.0], "600 K": [0.0063, 0.062, 0.62, 5.9], "900 K": [0.0048, 0.048, 0.48, 4.5]}, "conductivity_over_relaxation_time_by_axis_1e18_per_ohm_m_s": {"a": {"300 K": [0.0088, 0.088, 0.87, 8.3], "600 K": [0.0066, 0.066, 0.66, 6.3], "900 K": [0.0052, 0.052, 0.52, 5.0]}, "c": {"300 K": [0.0081, 0.081, 0.8, 7.4], "600 K": [0.0055, 0.055, 0.55, 5.1], "900 K": [0.004, 0.04, 0.39, 3.7]}}, "fermi_level_below_the_valence_band_top_eV": {"300 K": [-0.17, -0.11, -0.05, 0.02], "600 K": [-0.4, -0.28, -0.16, -0.03], "900 K": [-0.64, -0.46, -0.28, -0.1]}, "conductivity_mass_in_electron_masses": {"300 K": [3.3, 3.3, 3.3, 3.5], "600 K": [4.5, 4.5, 4.5, 4.8], "900 K": [5.9, 5.9, 5.9, 6.2]}, "seebeck_mass_in_electron_masses": {"300 K": [8.1, 8.1, 8.1, 7.7], "600 K": [6.4, 6.4, 6.4, 6.1], "900 K": [5.5, 5.5, 5.5, 5.3]}, "highest_power_factor_over_relaxation_time_1e10_W_per_m_K2_s": {"300 K": 24, "600 K": 31, "900 K": 31}, "doping_at_that_power_factor_per_cm3": {"300 K": 1e+21, "600 K": 1e+21, "900 K": 1e+21}, "seebeck_coefficient_at_that_power_factor_microvolt_per_K": {"300 K": 174, "600 K": 228, "900 K": 260}, "gap_of_these_bands_eV": 4.98}, "structure": {"cell": {"a": 5.866, "c": 7.486}, "sites": [["K", "1a", 0, 0, 0], ["K", "2d", "1/3", "2/3", 0.3179], ["Lu", "1b", 0, 0, 0.5], ["V", "2d", "1/3", "2/3", 0.7573], ["O", "2d", "1/3", "2/3", 0.9769], ["O", "6i", 0.1736, 0.8264, 0.6752]], "relaxed_in": "r²SCAN", "starting_structure": "a measured one from the Crystallography Open Database"}, "ground_state": {"method": "r²SCAN", "program": "dft", "energy_above_hull_meV_per_atom": 0, "magnetic_order": "none"}, "notes_on_the_results": {"notes": ["HSE06's levels were calculated at every k-point. A rough fit to them, from r²SCAN's bands, served only to choose the first of those k-points.", "The bands have a gap of 4.98 eV, against a gap of 3.78 eV in r²SCAN with spin–orbit coupling.", "Within 0.3 eV of their top, the valence bands have maxima at M (3 valleys), at A (one valley, 0.08 eV lower), at A (one valley, 0.12 eV lower) and at Γ (one valley, shared by 2 bands, 0.22 eV lower). Valleys with a barrier of under 15 meV between them count as one. Where two bands cross, the interpolation can make the crossing look like a valley.", "The sums count the calculated bands' states within 1.2 eV of the band edges, with BoltzTraP2's limit on the Fermi function's argument (fd._FD_XMAX) set to 60. For the second set, our script finds the mean squared velocity at each energy in bins of 0.005 meV, on up to eight randomly shifted k-meshes.", "BoltzTraP2 interpolated the bands from 96 k-points that symmetry leaves distinct, and misses further points near the edges by about 3 meV. As a check, the sums were repeated with those further points in the interpolation, with other random shifts. That changes the given tables of Seebeck coefficients and conductivities by 3% or less, with a coefficient's size taken as at least 86 μV/K and at most 500.", "The highest power factor is sought among the dopings of 10¹⁷ to 10²¹ per cm³ that give the coefficient the carriers' own sign, and leave the Fermi level within 0.5 eV of the gap. At 300, 600 and 900 K it is still rising at one of those limits."]}, "run_times": {"this_property": ["r²SCAN+SOC single point with band energies, 4 runs (14 atoms, 48 k-points): from 14 s (bands at 6 k-points) to 21 s (bands at 71 k-points) on 16 vCPUs (AMD EPYC), summing to 69 s.", "Gaussian-process model of a hybrid's correction to the bands, 5 runs: 1 to 3 s each on 4 vCPUs (AMD EPYC), summing to 10 s.", "HSE06+SOC single point with band energies, 4 runs (14 atoms, 18 k-points, light settings): from 1.8 min (bands at 12 k-points) to 2.8 min (bands at 18 k-points) on 16 vCPUs (AMD EPYC), summing to 8.8 min.", "HSE06+SOC single point with band energies, 3 runs (14 atoms, 18 k-points, light settings): from 3.4 min (bands at 12 k-points) to 15 min (bands at 72 k-points) on 16 vCPUs (Intel Xeon), summing to 30 min.", "BoltzTraP2, band interpolation and Boltzmann transport, 2 runs (14 atoms, 11 bands): 18 s (96 irreducible k-points) and 18 s (136 irreducible k-points) on 4 vCPUs (AMD EPYC).", "BoltzTraP2, band interpolation and search for valleys (14 atoms, 11 bands, 96 irreducible k-points): 2 s on 4 vCPUs (AMD EPYC).", "Together these used 11 vCPU-hours."]}}